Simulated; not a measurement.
{"formula": "YAu8Ga2", "space_group": "C2/m", "property": "electric field gradients and quadrupole couplings", "method": {"name": "r²SCAN", "program": "dft", "known_error": "These runs use's own PAW data, which differ from the ground state's."}, "notes": ["The gradients are for atoms at rest. Vzz is the tensor's principal value of largest size. A coupling is the size of eQVzz/h, for the isotope's tabulated quadrupole moment Q (Stone, IAEA, INDC(NDS)-0833, 2021). A site's number counts its element's sites in the structure's order.", "Spin–orbit coupling is left out, which can move the gradients at and beside Au. In our tests it moved some heavy elements' by next to nothing, and Bi's in Bi₂Se₃ by over half."], "caution": "Some of these results are doubtful; see the notes after them.", "structure": {"cell": {"a": 14.143, "b": 4.226, "c": 7.806, "beta": 119.08}, "sites": [["Y", "2a", 0, 0, 0], ["Au", "4i", 0.097, 0, 0.4701], ["Au", "4i", 0.1831, 0, 0.8946], ["Au", "4i", 0.3344, 0, 0.7057], ["Au", "4i", 0.4594, 0, 0.2535], ["Ga", "4i", 0.2793, 0, 0.293]], "relaxed_in": "r²SCAN", "starting_structure": "a calculated one from the Alexandria database"}, "values": {"sites": {"Y": {"Vzz_1e21_V_per_m2": -4.03, "asymmetry": 0.64}, "Au1": {"Vzz_1e21_V_per_m2": 5.03, "asymmetry": 0.61, "Vzz_axis": "at 85° to its shortest bond (to Ga)", "isotope": "197Au", "quadrupole_coupling_size_MHz": 66.6, "highest_NQR_line_MHz": 35.3}, "Au2": {"Vzz_1e21_V_per_m2": 15.4, "asymmetry": 0.22, "Vzz_axis": "at 58° to its shortest bond (to Ga)", "isotope": "197Au", "quadrupole_coupling_size_MHz": 204, "highest_NQR_line_MHz": 103}, "Au3": {"Vzz_1e21_V_per_m2": -17.8, "asymmetry": 0.93, "Vzz_axis": "towards a neighbouring Au", "isotope": "197Au", "quadrupole_coupling_size_MHz": 235, "highest_NQR_line_MHz": 134}, "Au4": {"Vzz_1e21_V_per_m2": 25.3, "asymmetry": 0.17, "Vzz_axis": "at 64° to its shortest bond (to Ga)", "isotope": "197Au", "quadrupole_coupling_size_MHz": 334, "highest_NQR_line_MHz": 168}, "Ga": {"Vzz_1e21_V_per_m2": -3.19, "asymmetry": 0.83, "isotope": "69Ga", "quadrupole_coupling_size_MHz": 13.2, "highest_NQR_line_MHz": 7.31}}}, "ground_state": {"method": "r²SCAN", "program": "dft", "energy_above_hull_meV_per_atom": 39, "magnetic_order": "none"}, "notes_on_the_results": {"notes": ["By Löwdin's projections in the DFT code, Au2's d orbitals hold 9.66 electrons, and dxy + dx²−y² − (dxz + dyz)/2 − dz² is 0.00, with z along the axis of Vzz; Au3's d orbitals hold 9.65 electrons, and dxy + dx²−y² − (dxz + dyz)/2 − dz² is +0.01, with z along the axis of Vzz; Au4's d orbitals hold 9.68 electrons, and dxy + dx²−y² − (dxz + dyz)/2 − dz² is −0.04, with z along the axis of Vzz. These counts move charge from anions to cations, so they compare only between sites with like neighbours, and to about 0.03 electron. A positive imbalance makes Vzz more positive, but uneven p orbitals, which aren't counted, often outweigh it.", "The gradient at Au1, Au2, Au3 and Au4 is less sure than the known error says. Those of linear gold(I) were 11 to 38% too small, and those of square-planar gold(III) up to 1.9 mm/s off, most of all where the measured one is near zero.", "At Y and Ga, a coarser mesh of k-points may change the gradient by up to a quarter, or by 0.04 × 10²¹ V/m² where it is small.", "Where the asymmetry is near 1, Vzz's sign and axis say little."]}, "run_times": {"this_property": ["r²SCAN single point with electric field gradients (11 atoms, 960 k-points): 29 s on 16 vCPUs (Intel Xeon).", "r²SCAN single point with electric field gradients on a coarser k-mesh as a check (11 atoms, 480 k-points): 2.0 min on 4 vCPUs (Intel Xeon).", "r²SCAN single point (11 atoms, 480 k-points): 18 s on 16 vCPUs (AMD EPYC).", "Together these used 21 vCPU-minutes."]}}